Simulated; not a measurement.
{"formula": "Co2SiO4", "space_group": "Pnma", "property": "sound speeds, the Debye temperature, and rough estimates of the thermal conductivity", "method": {"name": "Christoffel's equation for sound, starting from the crystal as relaxed in r²SCAN+D3", "program": "dft", "in_general": "The elastic constants, from strained cells in the ground state's own method, give the speeds and the Debye temperature. Cahill's model gives the conductivity of a glass, and Slack's formula a rough one for the crystal, with no scattering calculated and the anharmonicity guessed from Poisson's ratio. In our test on 51 measured crystals, with r²SCAN's elastic constants, Slack's was typically off by a factor of 2.6, either way. The ground state's own program gives the stresses. Our own scripts fit the elastic constants to them, and apply the published formulas."}, "caution": "Some of these results are doubtful; see the notes after them.", "structure": {"cell": {"a": 10.192, "b": 5.971, "c": 4.784}, "sites": [["Co", "4a", 0, 0, 0], ["Co", "4c", 0.2208, 0.25, 0.492], ["Si", "4c", 0.4027, 0.25, 0.9293], ["O", "4c", 0.0506, 0.25, 0.7138], ["O", "4c", 0.4075, 0.25, 0.2679], ["O", "8d", 0.1669, 0.5327, 0.2817]], "relaxed_in": "r²SCAN+D3", "starting_structure": "a measured one from the Crystallography Open Database"}, "values": {"longitudinal_sound_speed_of_a_polycrystal_in_km/s": null, "shear_sound_speed_of_a_polycrystal_in_km/s": null, "Debye_mean_of_the_sound_speeds_in_km/s": null, "highest_sound_speed_in_any_direction_in_km/s": null, "lowest_sound_speed_in_any_direction_in_km/s": null, "acoustic_impedance_of_a_polycrystal_in_MRayl": null, "Debye_temperature_from_the_elastic_constants_in_K": null, "least_lattice_thermal_conductivity_at_300_K_by_Cahill's_model_in_W/(m_K)": null, "lattice_thermal_conductivity_at_300_K_by_Slack's_formula_in_W/(m_K)": null}, "notes_on_the_results": {"notes": ["Sound, from the elastic constants by the DFT code's r²SCAN+D3: there are no speeds to give.", "Stiffness: a strain of about 1% moves atoms by up to 0.05 Å, which gains up to 4 meV per atom, so the crystal is unstable or nearly so, and there are no reliable elastic constants.", "A linear fit to the stresses all the same gives, in GPa, C₁₁ = 261, C₁₂ = 163, C₁₃ = 170, C₂₂ = 290, C₂₃ = 152, C₃₃ = 348, C₄₄ = 53.5, C₅₅ = 52.1, C₆₆ = 36.7 (atoms relaxed under strains of about 1%, x along a and y in the plane of a and b). Hill's mean of those gives a bulk modulus of 207 GPa and a shear modulus of 54.1 GPa. These numbers may be far off, and don't count as results."], "on_the_method": {"caveats": ["D3's coefficients change steeply with this crystal's size, which may have given it a false cell, energy, modulus or magnetic order."]}}, "run_times": {"this_calculation": ["r²SCAN+D3 relaxation in a fixed cell for the elastic constants, 7 runs (28 atoms, 180 k-points, spin-polarised): from 8.8 min (12 steps) to 29 min (18 steps) on 16 vCPUs, summing to 2.5 h.", "r²SCAN+D3 single point for the elastic constants (28 atoms, 180 k-points, spin-polarised): 91 s on 16 vCPUs (AMD EPYC).", "Together these used 40 vCPU-hours."]}}